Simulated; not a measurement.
{"formula": "Pd2Pt8Ge", "space_group": "C2/m", "property": "orbital make-up of the electronic states", "method": {"name": "r²SCAN, with Löwdin's projections of the states", "program": "our DFT code", "known_error": "In our tests on 61 crystals, our DFT code and VASP agreed within 0.05 eV on a centre and 1 point on a share nine times in ten, but another choice of orbitals often changes a share by 10 to 60% of itself, and typically moves a centre by 0.1 eV, or by 0.3 for an early metal's d and 0.7 for a metal's p."}, "notes": ["Our DFT code projects the states on free atoms' orbitals, made orthogonal by Löwdin's method, and our own script averages over energy, so counts and shares are approximate.", "A shell's centre is the mean energy of the middle 80% of its filled states, over all its element's atoms, and its marks are the means around their 10% and 90% points. Its count includes its share of the bonds, so a formally empty shell has one too.", "Energies are from the Fermi level, and states are counted down to −12 eV, or −17 for Ge 4s and Ge 4p. A shell may have gaps between its marks, so its centre is a mean and needn't be a level. Weight in a distant band can pull a mark far out, and the centre too.", "Densities of states are of both spins, and are converged to about 5%, except beside narrow peaks and in dips. Those at the Fermi level are averaged over about 0.1 eV, so beside a steep edge they take in its tail.", "The rest of the states lies in shells that aren't named, such as most elements' outer s, or in no orbital, as between the atoms. Most metals' empty p shells aren't projected on, so their neighbours' counts and shares take in part of that weight.", "These states are calculated without spin–orbit coupling, which would split Pt 5d."], "values": {"filled_shells": {"Pd 4d": {"electrons_per_atom": 9.3, "centre_eV": -2.73, "lower_mark_eV": -5.3, "upper_mark_eV": -0.6}, "Pt 5d": {"electrons_per_atom": 9.0, "centre_eV": -3.4, "lower_mark_eV": -6.0, "upper_mark_eV": -0.8}, "Ge 4s": {"electrons_per_atom": 1.5, "centre_eV": -9.75, "lower_mark_eV": -11.5, "upper_mark_eV": -2.3}, "Ge 4p": {"electrons_per_atom": 2.6, "centre_eV": -5.51, "lower_mark_eV": -7.8, "upper_mark_eV": -1.9}}, "states_at_the_fermi_level_per_eV_per_atom": 1.05, "mean_states_per_eV_per_atom_in_ranges_from_the_fermi_level": {"−1.5 to 0 eV": 1.24, "−0.3 to 0 eV": 1.14, "0 to 0.3 eV": 0.97, "0 to 1.5 eV": 0.51}, "shares_at_the_fermi_level_percent": {"Pt 5d": 77, "Pd 4d": 17, "Ge 4p": 1, "Ge 4s": 1, "the rest": 5}, "states_at_the_fermi_level_per_eV_per_atom_of_its_element": {"Pd 4d": 0.97, "Pt 5d": 1.11, "Ge 4s": 0.098, "Ge 4p": 0.14}}, "structure": {"cell": {"a": 14.064, "b": 3.991, "c": 6.17, "beta": 105.58}, "sites": [["Pd", "4i", 0.2761, 0, 0.3678], ["Pt", "4i", 0.089, 0, 0.4327], ["Pt", "4i", 0.1785, 0, 0.9091], ["Pt", "4i", 0.3654, 0, 0.827], ["Pt", "4i", 0.4545, 0, 0.2769], ["Ge", "2a", 0, 0, 0]], "relaxed_in": "r²SCAN", "starting_structure": "a calculated one from the Alexandria database"}, "ground_state": {"method": "r²SCAN", "program": "our DFT code", "energy_above_hull_meV_per_atom": 58, "magnetic_order": "none"}, "notes_on_the_results": {"notes": ["Within 1.5 eV of the Fermi level the density of states, per eV and atom and averaged over about 0.1 eV, is highest (1.34) at −1.20 eV. Within 1.5 eV of the Fermi level it is lowest (0.30) at the upper end of that range."]}, "run_times": {"this_property": ["Our DFT code, r²SCAN single point with density of states (11 atoms, 486 k-points, 3,179-point k-mesh for the density of states): 2.2 min on 16 vCPUs (Intel Xeon)."]}}